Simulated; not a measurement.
{"formula": "ZnCo3Fe8O16", "space_group": "P-4m2", "property": "effective masses", "method": {"name": "r²SCAN+U without spin–orbit coupling or phonons, as the bare bands' conductivity masses, averaged over each edge's carriers at 300 K", "program": "The DFT code and BoltzTraP2 26.3.1", "known_error": "We have no test on magnets, whose masses depend strongly on the functional and the U."}, "notes": ["A carrier's mass is the harmonic mean over directions.", "The distance to the next band is the least at one k-point, among the states within 0.1 eV of the edge.", "A density-of-states mass is that of one band with both spins which would hold as many carriers.", "The moments are held in their order, which a real crystal may have lost at 300 K. Another order, even of nearly the same energy, can halve or double a heavy mass.", "The calculated cell is nearly 2 copies of a smaller one. That folds the bands, so the next band can be the same one, brought from another wavevector.", "These masses can depend strongly on the U, and with the same U two codes differed by a quarter in one of our tests. Real carriers in such a crystal may hop as small polarons, which are left out.", "The remaining notes are on the crystal's structure and ground state.", "In our tests on oxides, the gap in r²SCAN with a U missed measured ones by 0.5 eV on average, and was about as often too wide as too narrow.", "r²SCAN+U can choose the wrong magnetic order, or give one to a crystal that really has none."], "caution": "Some of these results are doubtful; see the notes after them.", "values": {"electron_mass_mₑ": 1.6, "electron_density_of_states_mass_mₑ": 1.5, "effective_density_of_conduction_states_at_300_K_per_cm3": 4.5e+19, "distance_to_the_next_conduction_band_of_its_spin_eV": 0.0, "distance_to_the_conduction_bottom_of_the_other_spin_eV": 2.16, "hole_mass_mₑ": 1.9, "hole_masses_by_direction_mₑ": {"in the ab plane": 1.4, "along c": 5.9}, "hole_density_of_states_mass_mₑ": 1.8, "effective_density_of_valence_states_at_300_K_per_cm3": 6.3e+19, "distance_to_the_next_valence_band_of_its_spin_eV": 0.0, "distance_to_the_valence_top_of_the_other_spin_eV": 0.87}, "structure": {"cell": {"a": 5.977, "c": 8.452}, "sites": [["Zn", "1a", 0, 0, 0], ["Co", "1c", 0.5, 0.5, 0.5], ["Co", "2g", 0, 0.5, 0.2498], ["Fe", "4j", 0.2498, 0, 0.375], ["Fe", "4k", 0.2502, 0.5, 0.8752], ["O", "4j", 0.2306, 0, 0.6152], ["O", "4j", 0.2695, 0, 0.1346], ["O", "4k", 0.2305, 0.5, 0.6348], ["O", "4k", 0.2697, 0.5, 0.1153]], "relaxed_in": "r²SCAN+U (U = 2.3 eV on Co and 2.5 eV on Fe)", "starting_structure": "a calculated one from the Materials Project"}, "ground_state": {"method": "r²SCAN+U", "program": "dft", "energy_above_hull_meV_per_atom": 8, "magnetic_order": "ferrimagnetic"}, "notes_on_the_results": {"notes": ["Two bands of one spin meet at the conduction bottom, to within 5 meV.", "The gap of these bands, 0.98 eV, is well under HSE06's, 1.74, but HSE06 can overstate the gaps of such compounds, so either may be the nearer."]}, "run_times": {"this_property": ["r²SCAN+U single point with band energies, 7 runs (28 atoms, 150 k-points, spin-polarised): from 40 s (bands at 30 k-points) to 2.1 min (bands at 160 k-points) on 16 vCPUs (AMD EPYC), summing to 12 min.", "BoltzTraP2, band interpolation and Boltzmann transport (28 atoms, 8 bands, 311 irreducible k-points): 5 s on 4 vCPUs (AMD EPYC).", "Together these used 3.1 vCPU-hours."]}}